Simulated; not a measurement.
{"formula": "TcH3C2O2Cl2", "space_group": "P-1", "property": "shifts of the vibrations at Γ with pressure", "method": {"name": "harmonic modes at Γ, from force constants by displacements in r²SCAN+rVV10, in cells with 2% less and more volume, with the shape and atoms relaxed, in the same magnetic order", "program": "The DFT code, with our own scripts for the modes and their slopes", "known_error": "We haven't tested a magnet's slopes against measurement, but in 14 insulators without moments, half of 62 measured slopes, all under 10 cm⁻¹ per GPa, were met within 0.4."}, "notes": ["A Grüneisen parameter is −d ln ν/d ln V, and a slope is that times the frequency over the bulk modulus, both at zero pressure and 0 K.", "In our tests, two codes' Grüneisen parameters differed by up to 0.15 for lines above 170 cm⁻¹, and mostly by up to 0.4 for those from 90 to 150, and none under 90 was compared. For a line near 90 cm⁻¹ that pressure softens fast, they were −5.9 and −4.4.", "Polar modes are taken at their transverse frequencies.", "The cell's angles change too, so the axes' changes needn't add up to the volume's.", "The remaining notes are on the crystal's structure and ground state.", "Without a U, the gap in r²SCAN+rVV10 of a compound with moments on an open d shell can be several times too narrow.", "r²SCAN+rVV10 can choose the wrong magnetic order, or give one to a crystal that really has none."], "values": {"highest_mode_slope_cm-1_per_GPa": 7.3, "highest_mode_gruneisen_parameter": 0.03, "least_gruneisen_parameter_of_modes_from_50_cm-1": -0.01, "modes": [{"frequency_cm-1": 74, "symmetry": "Ag", "allowed_in": "Raman", "gruneisen_parameter": 3.0, "slope_cm-1_per_GPa": 16.2, "kinetic_energy_and_motion": "Cl 72%, O 17%"}, {"frequency_cm-1": 79, "symmetry": "Ag", "allowed_in": "Raman", "gruneisen_parameter": 2.7, "slope_cm-1_per_GPa": 15.8, "kinetic_energy_and_motion": "Cl 58%"}, {"frequency_cm-1": 81, "symmetry": "Au", "allowed_in": "infrared", "gruneisen_parameter": 1.6, "slope_cm-1_per_GPa": 9.4, "kinetic_energy_and_motion": "Cl 84%"}, {"frequency_cm-1": 107, "symmetry": "Ag", "allowed_in": "Raman", "gruneisen_parameter": 0.6, "slope_cm-1_per_GPa": 5.0, "kinetic_energy_and_motion": "Cl 63%, Tc 23%"}, {"frequency_cm-1": 123, "symmetry": "Ag", "allowed_in": "Raman", "gruneisen_parameter": 0.5, "slope_cm-1_per_GPa": 4.8, "kinetic_energy_and_motion": "Cl 67%, Tc 17%, O 15%"}, {"frequency_cm-1": 128, "symmetry": "Au", "allowed_in": "infrared", "gruneisen_parameter": 1.2, "slope_cm-1_per_GPa": 11.3, "kinetic_energy_and_motion": "Cl 67%"}, {"frequency_cm-1": 131, "symmetry": "Au", "allowed_in": "infrared", "gruneisen_parameter": 1.8, "slope_cm-1_per_GPa": 17.3, "kinetic_energy_and_motion": "C 57%, H 17%"}, {"frequency_cm-1": 140, "symmetry": "Ag", "allowed_in": "Raman", "gruneisen_parameter": 1.4, "slope_cm-1_per_GPa": 14.7, "kinetic_energy_and_motion": "Cl 42%, C 24%, O 17%"}, {"frequency_cm-1": 147, "symmetry": "Au", "allowed_in": "infrared", "gruneisen_parameter": 0.5, "slope_cm-1_per_GPa": 5.2, "kinetic_energy_and_motion": "Cl 69%, Tc 19%"}, {"frequency_cm-1": 153, "symmetry": "Ag", "allowed_in": "Raman", "gruneisen_parameter": 2.3, "slope_cm-1_per_GPa": 25.8, "kinetic_energy_and_motion": "C 62%, H 21%"}, {"frequency_cm-1": 164, "symmetry": "Au", "allowed_in": "infrared", "gruneisen_parameter": 0.7, "slope_cm-1_per_GPa": 9.1, "kinetic_energy_and_motion": "Cl 94%"}, {"frequency_cm-1": 191, "symmetry": "Au", "allowed_in": "infrared", "gruneisen_parameter": 0.65, "slope_cm-1_per_GPa": 9.3, "kinetic_energy_and_motion": "C 39%, Tc 32%"}, {"frequency_cm-1": 195, "symmetry": "Ag", "allowed_in": "Raman", "gruneisen_parameter": 0.8, "slope_cm-1_per_GPa": 11.6, "kinetic_energy_and_motion": "Cl 90%"}, {"frequency_cm-1": 212, "symmetry": "Ag", "allowed_in": "Raman", "gruneisen_parameter": 2.84, "slope_cm-1_per_GPa": 44.7, "kinetic_energy_and_motion": "H 78%; bends C₂H₃O₂ groups"}, {"frequency_cm-1": 226, "symmetry": "Ag", "allowed_in": "Raman", "gruneisen_parameter": 0.63, "slope_cm-1_per_GPa": 10.6, "kinetic_energy_and_motion": "O 54%, C 18%; turns C₂H₃O₂ groups"}, {"frequency_cm-1": 234, "symmetry": "Au", "allowed_in": "infrared", "gruneisen_parameter": 3.35, "slope_cm-1_per_GPa": 58.3, "kinetic_energy_and_motion": "H 95%; bends C₂H₃O₂ groups"}, {"frequency_cm-1": 239, "symmetry": "Au", "allowed_in": "infrared", "gruneisen_parameter": 0.33, "slope_cm-1_per_GPa": 5.9, "kinetic_energy_and_motion": "O 82%; turns C₂H₃O₂ groups"}, {"frequency_cm-1": 259, "symmetry": "Au", "allowed_in": "infrared", "gruneisen_parameter": 0.45, "slope_cm-1_per_GPa": 8.6, "kinetic_energy_and_motion": "O 57%, C 19%"}, {"frequency_cm-1": 270, "symmetry": "Ag", "allowed_in": "Raman", "gruneisen_parameter": 0.28, "slope_cm-1_per_GPa": 5.6, "kinetic_energy_and_motion": "Tc 45%, O 30%"}, {"frequency_cm-1": 277, "symmetry": "Ag", "allowed_in": "Raman", "gruneisen_parameter": 0.21, "slope_cm-1_per_GPa": 4.3, "kinetic_energy_and_motion": "O 53%, Tc 33%"}, {"frequency_cm-1": 289, "symmetry": "Ag", "allowed_in": "Raman", "gruneisen_parameter": 0.19, "slope_cm-1_per_GPa": 4.0, "kinetic_energy_and_motion": "Tc 50%, Cl 43%"}, {"frequency_cm-1": 292, "symmetry": "Ag", "allowed_in": "Raman", "gruneisen_parameter": 0.42, "slope_cm-1_per_GPa": 9.0, "kinetic_energy_and_motion": "O 44%, C 31%, H 19%; turns C₂H₃O₂ groups"}, {"frequency_cm-1": 321, "symmetry": "Au", "allowed_in": "infrared", "gruneisen_parameter": 0.23, "slope_cm-1_per_GPa": 5.5, "kinetic_energy_and_motion": "Cl 86%"}, {"frequency_cm-1": 342, "symmetry": "Ag", "allowed_in": "Raman", "gruneisen_parameter": 0.08, "slope_cm-1_per_GPa": 2.0, "kinetic_energy_and_motion": "Tc 47%, Cl 47%"}, {"frequency_cm-1": 344, "symmetry": "Au", "allowed_in": "infrared", "gruneisen_parameter": 0.41, "slope_cm-1_per_GPa": 10.5, "kinetic_energy_and_motion": "O 37%, C 24%, H 16%"}, {"frequency_cm-1": 365, "symmetry": "Ag", "allowed_in": "Raman", "gruneisen_parameter": 0.26, "slope_cm-1_per_GPa": 7.0, "kinetic_energy_and_motion": "C 42%, O 33%; shifts C₂H₃O₂ groups"}, {"frequency_cm-1": 369, "symmetry": "Au", "allowed_in": "infrared", "gruneisen_parameter": 0.02, "slope_cm-1_per_GPa": 0.6, "kinetic_energy_and_motion": "Cl 52%, Tc 41%"}, {"frequency_cm-1": 385, "symmetry": "Ag", "allowed_in": "Raman", "gruneisen_parameter": 0.08, "slope_cm-1_per_GPa": 2.4, "kinetic_energy_and_motion": "Cl 48%, Tc 43%"}, {"frequency_cm-1": 409, "symmetry": "Au", "allowed_in": "infrared", "gruneisen_parameter": 0.17, "slope_cm-1_per_GPa": 5.2, "kinetic_energy_and_motion": "Tc 35%, C 34%, O 22%; shifts C₂H₃O₂ groups"}, {"frequency_cm-1": 592, "symmetry": "Ag", "allowed_in": "Raman", "gruneisen_parameter": 0.12, "slope_cm-1_per_GPa": 5.3, "kinetic_energy_and_motion": "O 74%, H 16%; bends C₂H₃O₂ groups"}, {"frequency_cm-1": 606, "symmetry": "Ag", "allowed_in": "Raman", "gruneisen_parameter": 0.03, "slope_cm-1_per_GPa": 1.3, "kinetic_energy_and_motion": "C 49%, H 31%, O 20%; bends C₂H₃O₂ groups"}, {"frequency_cm-1": 607, "symmetry": "Au", "allowed_in": "infrared", "gruneisen_parameter": 0.08, "slope_cm-1_per_GPa": 3.5, "kinetic_energy_and_motion": "O 75%; bends C₂H₃O₂ groups"}, {"frequency_cm-1": 615, "symmetry": "Au", "allowed_in": "infrared", "gruneisen_parameter": 0.06, "slope_cm-1_per_GPa": 2.9, "kinetic_energy_and_motion": "C 44%, H 28%, O 28%; bends C₂H₃O₂ groups"}, {"frequency_cm-1": 681, "symmetry": "Au", "allowed_in": "infrared", "gruneisen_parameter": 0.06, "slope_cm-1_per_GPa": 2.8, "kinetic_energy_and_motion": "O 70%, C 24%; bends C₂H₃O₂ groups"}, {"frequency_cm-1": 690, "symmetry": "Ag", "allowed_in": "Raman", "gruneisen_parameter": 0.06, "slope_cm-1_per_GPa": 3.1, "kinetic_energy_and_motion": "O 71%, C 23%; bends C₂H₃O₂ groups"}, {"frequency_cm-1": 963, "symmetry": "Au", "allowed_in": "infrared", "gruneisen_parameter": 0.06, "slope_cm-1_per_GPa": 4.4, "kinetic_energy_and_motion": "O 59%, C 31%; stretches C–C"}, {"frequency_cm-1": 971, "symmetry": "Ag", "allowed_in": "Raman", "gruneisen_parameter": 0.07, "slope_cm-1_per_GPa": 5.1, "kinetic_energy_and_motion": "O 59%, C 31%; stretches C–C"}, {"frequency_cm-1": 1030, "symmetry": "Ag", "allowed_in": "Raman", "gruneisen_parameter": 0.02, "slope_cm-1_per_GPa": 1.6, "kinetic_energy_and_motion": "H 61%, C 24%, O 15%; bends C₂H₃O₂ groups"}, {"frequency_cm-1": 1040, "symmetry": "Au", "allowed_in": "infrared", "gruneisen_parameter": 0.07, "slope_cm-1_per_GPa": 5.0, "kinetic_energy_and_motion": "H 63%, C 24%; bends C₂H₃O₂ groups"}, {"frequency_cm-1": 1049, "symmetry": "Au", "allowed_in": "infrared", "gruneisen_parameter": 0.05, "slope_cm-1_per_GPa": 4.0, "kinetic_energy_and_motion": "H 54%, C 44%; bends C₂H₃O₂ groups"}, {"frequency_cm-1": 1052, "symmetry": "Ag", "allowed_in": "Raman", "gruneisen_parameter": 0.04, "slope_cm-1_per_GPa": 2.9, "kinetic_energy_and_motion": "H 53%, C 45%; bends C₂H₃O₂ groups"}, {"frequency_cm-1": 1360, "symmetry": "Au", "allowed_in": "infrared", "gruneisen_parameter": 0.01, "slope_cm-1_per_GPa": 1.5, "kinetic_energy_and_motion": "H 78%, C 18%; bends C₂H₃O₂ groups"}, {"frequency_cm-1": 1368, "symmetry": "Ag", "allowed_in": "Raman", "gruneisen_parameter": 0.01, "slope_cm-1_per_GPa": 1.2, "kinetic_energy_and_motion": "H 80%, C 17%; bends C₂H₃O₂ groups"}, {"frequency_cm-1": 1395, "symmetry": "Au", "allowed_in": "infrared", "gruneisen_parameter": -0.01, "slope_cm-1_per_GPa": -0.6, "kinetic_energy_and_motion": "H 61%, C 27%; bends C₂H₃O₂ groups"}, {"frequency_cm-1": 1414, "symmetry": "Ag", "allowed_in": "Raman", "gruneisen_parameter": 0.01, "slope_cm-1_per_GPa": 1.2, "kinetic_energy_and_motion": "H 56%, C 30%; bends C₂H₃O₂ groups"}, {"frequency_cm-1": 1445, "symmetry": "Ag", "allowed_in": "Raman", "gruneisen_parameter": 0.04, "slope_cm-1_per_GPa": 4.5, "kinetic_energy_and_motion": "C 66%, O 21%; stretches C–O"}, {"frequency_cm-1": 1451, "symmetry": "Au", "allowed_in": "infrared", "gruneisen_parameter": 0.03, "slope_cm-1_per_GPa": 2.9, "kinetic_energy_and_motion": "H 56%, C 33%; bends C₂H₃O₂ groups"}, {"frequency_cm-1": 1454, "symmetry": "Ag", "allowed_in": "Raman", "gruneisen_parameter": 0.01, "slope_cm-1_per_GPa": 1.0, "kinetic_energy_and_motion": "H 83%; bends C₂H₃O₂ groups"}, {"frequency_cm-1": 1462, "symmetry": "Au", "allowed_in": "infrared", "gruneisen_parameter": 0.0, "slope_cm-1_per_GPa": 0.3, "kinetic_energy_and_motion": "H 44%, C 43%"}, {"frequency_cm-1": 1487, "symmetry": "Ag", "allowed_in": "Raman", "gruneisen_parameter": 0.03, "slope_cm-1_per_GPa": 2.9, "kinetic_energy_and_motion": "H 47%, C 42%"}, {"frequency_cm-1": 1507, "symmetry": "Au", "allowed_in": "infrared", "gruneisen_parameter": 0.02, "slope_cm-1_per_GPa": 2.7, "kinetic_energy_and_motion": "C 48%, H 38%; stretches C–O antisymmetrically"}, {"frequency_cm-1": 3039, "symmetry": "Au", "allowed_in": "infrared", "gruneisen_parameter": 0.03, "slope_cm-1_per_GPa": 7.3, "kinetic_energy_and_motion": "H 97%; stretches C–H symmetrically"}, {"frequency_cm-1": 3041, "symmetry": "Ag", "allowed_in": "Raman", "gruneisen_parameter": 0.04, "slope_cm-1_per_GPa": 8.6, "kinetic_energy_and_motion": "H 97%; stretches C–H symmetrically"}, {"frequency_cm-1": 3112, "symmetry": "Au", "allowed_in": "infrared", "gruneisen_parameter": 0.04, "slope_cm-1_per_GPa": 8.4, "kinetic_energy_and_motion": "H 91%; stretches C–H antisymmetrically"}, {"frequency_cm-1": 3113, "symmetry": "Ag", "allowed_in": "Raman", "gruneisen_parameter": 0.04, "slope_cm-1_per_GPa": 8.5, "kinetic_energy_and_motion": "H 91%; stretches C–H antisymmetrically"}, {"frequency_cm-1": 3157, "symmetry": "Ag", "allowed_in": "Raman", "gruneisen_parameter": 0.03, "slope_cm-1_per_GPa": 6.2, "kinetic_energy_and_motion": "H 90%; stretches C–H antisymmetrically"}, {"frequency_cm-1": 3158, "symmetry": "Au", "allowed_in": "infrared", "gruneisen_parameter": 0.03, "slope_cm-1_per_GPa": 7.3, "kinetic_energy_and_motion": "H 90%; stretches C–H antisymmetrically"}], "bulk_modulus_GPa": 13, "percent_change_of_axes_for_1_percent_of_volume": {"a": 0.15, "b": 0.45, "c": 0.5}}, "structure": {"cell": {"a": 6.096, "b": 6.379, "c": 8.077, "alpha": 111.21, "beta": 97, "gamma": 108.58}, "sites": [["Tc", "2i", 0.1638, 0.0239, 0.4586], ["H", "2i", 0.2379, 0.7792, -0.031], ["H", "2i", 0.5219, 0.7583, 0.9555], ["H", "2i", 0.3416, 0.6225, 0.0777], ["C", "2i", 0.2158, 0.432, 0.7895], ["C", "2i", 0.3398, 0.6641, 0.9578], ["O", "2i", 0.0068, 0.6922, 0.2401], ["O", "2i", 0.3324, 0.3535, 0.6783], ["Cl", "2i", 0.135, 0.2025, 0.2613], ["Cl", "2i", 0.355, 0.8554, 0.6101]], "relaxed_in": "r²SCAN+rVV10", "starting_structure": "a measured one from the Crystallography Open Database"}, "ground_state": {"method": "r²SCAN+rVV10", "program": "dft", "energy_above_hull_meV_per_atom": 75, "magnetic_order": "antiferromagnetic"}, "notes_on_the_results": {"notes": ["A separate calculation of its harmonic spectrum, by frozen waves, found no imaginary mode at its own wavevectors."]}, "run_times": {"this_property": ["r²SCAN+rVV10 relaxation in a fixed cell, 11 runs (40 atoms, 80 k-points, spin-polarised): from 25 s (1 step) to 2.1 min (7 steps) on 16 vCPUs, summing to 14 min.", "r²SCAN+rVV10 finite-difference Γ-point phonons with their ground state, 3 runs (40 atoms, 36 k-points, spin-polarised): 22 to 44 min each on 16 vCPUs, summing to 1.7 h.", "Together these used 31 vCPU-hours."]}}